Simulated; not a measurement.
{"formula": "LaMgNi10", "space_group": "Pmmm", "property": "Bader charges", "method": {"name": "r²SCAN, with Bader's analysis of the density", "program": "our DFT code", "known_error": "In our tests on over 100 crystals, our DFT code's and VASP's mean charges of an element differed by 0.01 e in the median, and by about 0.3 e at most, in perchlorates, where our DFT code's match a calculation with all the electrons."}, "notes": ["Sites are numbered by element in the order of the structure's list, and are given only where an element's atoms differ by 0.05 e or more.", "A Bader charge is not an oxidation state: in a salt it's usually smaller, and in an alloy it also counts how the atoms share the space.", "Our own script averages the atoms' charges, and gives any maximum of the density on a bond between two like atoms of a non-metal or metalloid to those atoms.", "Electrons between the atoms, as in an electride, count as an atom's unless the density has a maximum there.", "The remaining notes are on the crystal's structure and ground state.", "r²SCAN can give a metal moments that are too large, or that the real one lacks, and can choose the wrong order."], "structure": {"cell": {"a": 3.943, "b": 4.805, "c": 8.383}, "sites": [["La", "1a", 0, 0, 0], ["Mg", "1g", 0, 0.5, 0.5], ["Ni", "1d", 0.5, 0, 0.5], ["Ni", "1f", 0.5, 0.5, 0], ["Ni", "2q", 0, 0, 0.3445], ["Ni", "2r", 0, 0.5, 0.1842], ["Ni", "4v", 0.5, 0.2542, 0.259]], "relaxed_in": "r²SCAN", "starting_structure": "a calculated one from the Alexandria database"}, "values": {"mean_charges_e": {"La": 1.45, "Mg": 1.63, "Ni": -0.31}, "charges_of_unlike_sites_e": {"Ni1": -0.27, "Ni2": -0.29, "Ni3": -0.35, "Ni4": -0.35, "Ni5": -0.28}, "mean_basin_volumes_Å3": {"La": 19.0, "Mg": 6.0, "Ni": 13.4}}, "ground_state": {"method": "r²SCAN", "program": "our DFT code", "energy_above_hull_meV_per_atom": 58, "magnetic_order": "ferromagnetic"}, "run_times": {"this_property": ["Our DFT code, r²SCAN single point with Bader charges (12 atoms, 550 k-points, spin-polarised): 51 s on 16 vCPUs (AMD EPYC)."]}}